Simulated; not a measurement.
{"formula": "BaUO4", "space_group": "Pbcm", "property": "orbital make-up of the electronic states", "method": {"name": "r²SCAN, with Löwdin's projections of the states", "program": "our DFT code", "known_error": "In our tests on 61 crystals, our DFT code and VASP agreed within 0.05 eV on a centre and 1 point on a share nine times in ten, but another choice of orbitals often changes a share by 10 to 60% of itself, and typically moves a centre by 0.1 eV, or by 0.3 for an early metal's d and 0.7 for a metal's p."}, "notes": ["Our DFT code projects the states on free atoms' orbitals, made orthogonal by Löwdin's method, and our own script averages over energy, so counts and shares are approximate.", "A shell's centre is the mean energy of the middle 80% of its filled states, over all its element's atoms, and its marks are the means around their 10% and 90% points. Its count includes its share of the bonds, so a formally empty shell has one too.", "What a shell has below the lowest energy that is counted, as in the 2s bands of N, O and F, is left out, so its count can be short.", "Energies are from the valence-band top, and states are counted down to −12 eV, or −17 for Ba 5p. A shell may have gaps between its marks, so its centre is a mean and needn't be a level. Weight in a distant band can pull a mark far out, and the centre too.", "In reality the 5f states of U are much changed by spin–orbit coupling and by correlation, which are left out, so their figures are only a rough guide.", "The shares of the highest filled and the lowest empty state are means over any states that are degenerate with them. Those within 0.3 eV can differ, since a flatter band nearby can outweigh that state.", "The rest of the states lies in shells that aren't named, such as most elements' outer s, or in no orbital, as between the atoms. Most metals' empty p shells aren't projected on, so their neighbours' counts and shares take in part of that weight.", "The empty d shell of Ba is projected on for the shares, and not for the counts.", "The d shells of Ba and U are wide enough to take in part of the neighbours' states, so their weight in the filled states can be too high.", "These states are calculated without spin–orbit coupling, which would split Ba 5p.", "The remaining notes are on the crystal's structure and ground state.", "Where empty 5f levels set the gap, that in r²SCAN can be far narrower than a hybrid functional's, and we haven't tested it against measurement.", "With spin–orbit coupling a gap in r²SCAN is usually too narrow, so it needn't be nearer the real one than the gap without."], "structure": {"cell": {"a": 5.795, "b": 8.146, "c": 8.249}, "sites": [["Ba", "4d", 0.4798, 0.1963, 0.25], ["U", "4a", 0, 0, 0], ["O", "4c", 0.1497, 0.25, 0], ["O", "4d", 0.1205, 0.527, 0.25], ["O", "8e", 0.2944, 0.5756, 0.5697]], "relaxed_in": "r²SCAN", "starting_structure": "a calculated one from the Materials Project"}, "values": {"filled_shells": {"Ba 5p": {"electrons_per_atom": 5.9, "centre_eV": -10.43, "lower_mark_eV": -10.7, "upper_mark_eV": -9.5}, "U 6d": {"electrons_per_atom": 1.7, "centre_eV": -3.03, "lower_mark_eV": -4.0, "upper_mark_eV": -1.9}, "U 5f": {"electrons_per_atom": 2.5, "centre_eV": -1.7, "lower_mark_eV": -2.7, "upper_mark_eV": -0.4}, "O 2p": {"electrons_per_atom": 4.7, "centre_eV": -1.97, "lower_mark_eV": -3.5, "upper_mark_eV": -0.4}}, "shares_within_0.3_eV_of_the_valence_band_top_percent": {"O 2p": 73, "U 5f": 14, "Ba 5d": 3, "the rest": 9}, "shares_within_0.3_eV_of_the_conduction_band_bottom_percent": {"U 5f": 99}, "shares_of_the_highest_filled_state_percent": {"O 2p": 72, "U 5f": 15, "Ba 5d": 1, "the rest": 11}, "shares_of_the_lowest_empty_state_percent": {"U 5f": 98, "Ba 5d": 1}}, "ground_state": {"method": "r²SCAN", "program": "our DFT code", "energy_above_hull_meV_per_atom": 0, "magnetic_order": "none"}, "notes_on_the_results": {"notes": ["The highest energy at which Ba 5p holds most of the states is −10.09 eV, and the next band begins 5.95 eV above that."]}, "run_times": {"this_property": ["Our DFT code, r²SCAN single point with density of states, 2 runs (24 atoms, 45 k-points, 490-point k-mesh for the density of states): 48 to 53 s each on 16 vCPUs (AMD EPYC).", "Of these, the runs added for the analysis of the shells (methods run: r²SCAN) used 14 vCPU-minutes.", "Of these, the runs added for the analysis of the band edges (methods run: r²SCAN) used 13 vCPU-minutes.", "A calculation may also rest on runs that weren't added for it."]}}